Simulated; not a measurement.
{"series": "Guests making the same hops into vacancies of amorphous Ru₇₀Ta₃₀, in which only the guest changes", "guest": "Hf", "host": "amorphous Ru₇₀Ta₃₀", "what": "One Hf atom on a site of Ru, hopping into a vacancy of that site's element beside it. A real glass needn't diffuse by vacancies, which can close up, above all when it's warm.", "method": "Plane-wave PAW DFT in our DFT code, in neutral cells at the host's own lattice, with a Gaussian smearing of 0.1 eV and no vibrational terms. r²SCAN relaxed the atoms to about 0.025 eV/Å, and ran climbing-image elastic bands to 0.06, at the one k-point (¼, ¼, ¼) and without the program's default test that a top has only one unstable direction. Its energies are single points with a search for lower electronic states, on a shifted 2×2×2 mesh, with a smooth cutoff centred on 510 eV, and are extrapolated to no smearing. PBEsol and RPBE have the same structures, scaled to the host's volume in that functional, with no relaxation or search of their own, so a very low barrier can come out negative. They start from r²SCAN's state, or for a foreign guest from V to Ni afresh, with a moment on it.", "search": "The learned potential PET-MAD-S 1.6 tried 24 random vacancies, each with up to three of its nearest like atoms. 16 stayed open at both ends of a hop with a barrier, and each took its easiest such hop. r²SCAN ran 12 of them for the host's own atom, and these are among those that it confirmed. So they aren't a fair sample of all its sites, and probably favour that atom over a guest. A guest starts from that atom's band. The potential also relaxed three bowed paths for it, and r²SCAN ran the lowest that went another way, if that was about as low. Other neighbours' hops, and the vacancy's way back round the guest, weren't tried.", "definitions": "The substitution energy is that of exchanging a host atom for the guest, with both elements as reservoirs. It and the binding count from any lower state to which the host relaxed once its atom was put back (host_settled_by_eV). A vacancy's formation energy is against its own element too. The binding is positive where the guest makes the vacancy cheaper to form. The barrier is the path's top over its start. The activation over the host's own atom is the guest's barrier, less that atom's on the same hop and less the binding. An element's reference is its crystal, relaxed in each functional: hexagonal close-packed Hf; hexagonal close-packed Ru. A rate is (kT/h) exp(−barrier/kT), with that prefactor assumed, for a guest that is already at the start. It ignores the hop back, and so is no rate of diffusion. Neighbours lie within 0.45 Å of the sum of the two covalent radii. Charges and volumes are Bader's, and are null where the program warned of unstable basins at or beside the guest, and for Be, whose charges proved erratic. Moments are Hirshfeld's, and in a host that is otherwise no magnet a small one on the cell alone may be an artefact. atoms_near lists those within 3.6 Å of the guest, by their x, y and z from it in Å. band is at the one k-point, and gives each image's distance of the guest from its start in Å, and its energy in eV. Of the other bands, an unfinished one was usually stopped as too high, so its top is no saddle, and one to no well ends under 0.05 eV below its top. band's_warnings are the program's own codes. estimated_change_at_a_relaxed_volume_eV comes from the pressures and the bulk modulus, and isn't included in any value.", "lab_check": "This missed its check. In 14 cases in glasses of metals alone, changes between guests in the main method's mean activation over the host's own atom were set against those in measured activation energies of diffusion (Hahn et al., 1987; Dörner and Mehrer, 1991; Sharma et al., 1994; Faupel et al., 2003). They were off by a mean of 0.28 eV, or 99% of their measured size, and 3 of the 6 over 0.3 eV had the right sign. No barrier, binding, substitution energy or vacancy's energy was checked by itself.", "known_errors": "Sites differ, and one guest's barriers in one host scatter by a median 60% of their mean. A missed path leaves a barrier too high. Twice as many bowed paths from another seed moved 48 barriers by a mean of 0.000 eV (0.0% of their mean size). Going from the one k-point to the mesh moved 1309 barriers of voids and vacancies by a mean of 0.05 eV (5% of their mean size), and a 3×3×3 mesh then moved 16 voids' barriers by a mean of 0.02 eV (1% of their mean size). VASP's r²SCAN, on the same structures, differed from 23 barriers by a mean of 0.005 eV (0.5% of their mean size). The test of a top's order left 13 voids' barriers unchanged, 12 of them in metallic glasses. Three more, in trial cells of nitrides, gave no comparison, as the repeat found a lower start. No larger cell was tried.", "the_host": {"cells": "3 periodic cells with no surface, chosen from four or five for a low energy and no strong Bragg peak, though so small a cell can be partly ordered or demixed. Learned potentials quenched them from the melt (NEP89, under 1 GPa, at about 100 K/ps; PET-MAD-S 1.6 at about 60 K/ps). The learned PET-MAD-S 1.6 annealed each briefly and kept whichever of 460 or more local disturbances, swaps of unlike atoms among them, lowered it, and r²SCAN relaxed it to about zero stress. Such a glass can still settle further, and a deposited film can be more porous, less pure or crystalline.", "atoms_in_a_cell": {"Ru": 70, "Ta": 30}, "in_r²SCAN_without_spin": {"density_g_cm3": 13.65, "one_cell's_rough_bulk_modulus_GPa": 280, "states_at_the_Fermi_level_per_eV_and_atom": 0.82, "mean_Bader_charges_e": {"Ru": -0.55, "Ta": 1.28}}}, "over_the_hops": {"on_Ru_sites": {"substitution_energy_eV": {"count": 4, "mean": {"r²SCAN": -0.09, "PBEsol": -0.04, "RPBE": -0.04}, "r²SCAN's_range": [-0.42, 0.48], "r²SCAN's_standard_error": 0.21, "methods'_agreement_beyond_0.05_eV": {"on_each_member's_sign": {"agree": 3, "disagree": 0, "too_close_to_tell": 1}, "on_each_pair's_order": {"agree": 5, "disagree": 0, "too_close_to_tell": 1}}}, "binding_to_the_vacancy_eV": {"count": 2, "mean": {"r²SCAN": 0.85, "PBEsol": 0.81, "RPBE": 0.81}, "r²SCAN's_range": [0.36, 1.34], "r²SCAN's_standard_error": 0.49, "methods'_agreement_beyond_0.05_eV": {"on_each_member's_sign": {"agree": 2, "disagree": 0}, "on_each_pair's_order": {"agree": 1, "disagree": 0}}}, "barrier_eV": {"count": 2, "mean": {"r²SCAN": 0.29, "PBEsol": 0.17, "RPBE": 0.22}, "r²SCAN's_range": [0.25, 0.33], "r²SCAN's_standard_error": 0.04, "methods'_agreement_beyond_0.05_eV": {"on_each_member's_sign": {"agree": 2, "disagree": 0}, "on_each_pair's_order": {"agree": 0, "disagree": 1}}}, "activation_over_the_host's_own_atom_eV": {"count": 2, "mean": {"r²SCAN": -1.28, "PBEsol": -1.22, "RPBE": -1.18}, "r²SCAN's_range": [-1.71, -0.84], "r²SCAN's_standard_error": 0.43, "methods'_agreement_beyond_0.05_eV": {"on_each_member's_sign": {"agree": 2, "disagree": 0}, "on_each_pair's_order": {"agree": 1, "disagree": 0}}}}}, "hops": [{"hop": 1, "cell": 1, "between_sites_of": "Ru", "no_barrier": "From both sites the guest relaxed to within 1 Å of one place, so it makes no hop between them.", "no_binding": "The guest's places with and without the vacancy are 2.2 Å apart, so the difference between two sites would count as binding.", "doubts": ["At the start, the guest lies over 1 Å from its place in the hop of the host's own atom."], "substitution_energy_eV": {"r²SCAN": -0.4, "PBEsol": -0.3, "RPBE": -0.34}, "barrier_of_the_host's_own_atom_eV": {"r²SCAN": 0.1, "PBEsol": 0.12, "RPBE": 0.08}, "vacancy's_formation_energy_with_no_guest_eV": {"r²SCAN": 2.26, "PBEsol": 2.39, "RPBE": 2.13}, "in_r²SCAN": {"with_no_vacancy": {"distance_from_the_site_Å": 0.9, "neighbours": {"Ru": {"count": 9, "shortest_Å": 2.6, "mean_Å": 2.91}, "Ta": {"count": 5, "shortest_Å": 2.84, "mean_Å": 3.15}}, "charge_e": 1.51, "volume_Å³": 12.9, "moment_μB": 0.0}, "at_the_start": {"neighbours": {"Ru": {"count": 8, "shortest_Å": 2.57, "mean_Å": 2.83}, "Ta": {"count": 5, "shortest_Å": 2.98, "mean_Å": 3.21}}, "charge_e": 1.48, "volume_Å³": 13.6, "moment_μB": 0.0, "atoms_near": "Ru 1.86 0.71 -1.63; Ru -1.29 1.65 1.61; Ru 1.88 -1.82 -0.99; Ru -1.04 -1.08 2.40; Ru 2.64 -0.06 1.07; Ru -1.03 -2.77 0.15; Ru 1.16 -2.31 1.47; Ta 1.57 2.37 0.92; Ta -2.90 -0.60 -0.37; Ru -1.97 2.08 -0.90; Ta -0.49 -2.23 -2.12; Ta 0.69 0.67 3.05"}}}, {"hop": 2, "cell": 1, "between_sites_of": "Ru", "barrier_eV": {"r²SCAN": 0.25, "PBEsol": 0.2, "RPBE": 0.21}, "end_over_start_eV": {"r²SCAN": 0.05, "PBEsol": -0.06, "RPBE": 0.02}, "substitution_energy_eV": {"r²SCAN": -0.42, "PBEsol": -0.44, "RPBE": -0.38}, "binding_to_the_vacancy_eV": {"r²SCAN": 0.36, "PBEsol": 0.39, "RPBE": 0.37}, "activation_over_the_host's_own_atom_eV": {"r²SCAN": -0.84, "PBEsol": -0.78, "RPBE": -0.76}, "barrier_of_the_host's_own_atom_eV": {"r²SCAN": 0.73, "PBEsol": 0.59, "RPBE": 0.6}, "vacancy's_formation_energy_with_no_guest_eV": {"r²SCAN": 1.23, "PBEsol": 1.34, "RPBE": 1.17}, "log10_of_the_hop's_rate_per_s": {"100 °C": {"r²SCAN": 9.5, "PBEsol": 10.1, "RPBE": 10.0, "spread": 0.6}, "400 °C": {"r²SCAN": 11.3, "PBEsol": 11.6, "RPBE": 11.5, "spread": 0.3}}, "in_r²SCAN": {"with_no_vacancy": {"distance_from_the_site_Å": 0.1, "neighbours": {"Ru": {"count": 10, "shortest_Å": 2.62, "mean_Å": 2.94}, "Ta": {"count": 4, "shortest_Å": 2.8, "mean_Å": 3.01}}, "charge_e": 1.43, "volume_Å³": 12.8, "moment_μB": 0.0}, "at_the_start": {"neighbours": {"Ru": {"count": 9, "shortest_Å": 2.63, "mean_Å": 2.96}, "Ta": {"count": 5, "shortest_Å": 2.8, "mean_Å": 3.14}}, "charge_e": 1.48, "volume_Å³": 13.6, "moment_μB": 0.0, "atoms_near": "Ru -0.98 1.78 1.67; Ru -0.62 0.33 -2.64; Ta -2.23 -1.20 -1.20; Ru 1.85 -1.27 -1.70; Ru 2.06 -1.69 0.95; Ta 1.67 1.65 1.58; Ru -2.16 -0.79 1.66; Ru 0.20 -2.95 -0.64; Ru 3.03 0.56 -0.31; Ru 0.21 -0.24 3.17; Ta 1.63 1.48 -2.33; Ta -0.30 -2.51 2.00; Ru -3.22 1.24 0.50"}, "at_the_top": {"neighbours": {"Ru": {"count": 8, "shortest_Å": 2.63, "mean_Å": 2.92}, "Ta": {"count": 5, "shortest_Å": 2.8, "mean_Å": 3.14}}, "charge_e": 1.49, "volume_Å³": 13.8, "moment_μB": 0.0, "atoms_near": "Ru -0.54 0.15 -2.57; Ru -0.86 1.44 2.03; Ta 1.73 1.16 1.87; Ru -1.91 -1.25 1.63; Ru 1.80 -1.39 -1.69; Ta -2.12 -1.45 -1.27; Ru 0.14 -2.94 -0.43; Ru 2.34 -1.80 0.83; Ru 3.12 0.48 -0.32; Ta 1.71 1.31 -2.34; Ru -2.98 0.91 0.69; Ta 0.27 -2.32 2.41; Ta -2.55 1.78 -1.58"}, "moving_most_across_the_top": "Ru, 3.9 Å from the guest", "at_the_end": {"neighbours": {"Ru": {"count": 10, "shortest_Å": 2.65, "mean_Å": 2.97}, "Ta": {"count": 4, "shortest_Å": 2.87, "mean_Å": 2.96}}, "charge_e": 1.47, "volume_Å³": 13.1, "moment_μB": 0.0}, "jump_Å": 1.7, "neighbours_left_behind": 5, "other_atoms_that_moved_over_1_Å": ["Ru 1.1"], "band": [[0.0, 0.0], [0.1, 0.06], [0.1, 0.12], [0.3, 0.22], [0.6, 0.13], [1.1, 0.0], [1.4, -0.07], [1.6, -0.19], [1.6, -0.1], [1.6, 0.0], [1.7, -0.04]], "band's_warnings": ["neb_end_point"], "moved_with_spin": false, "rise_in_the_cell's_pressure_from_start_to_top_GPa": 0.02, "estimated_change_at_a_relaxed_volume_eV": {"barrier": 0.0}}}, {"hop": 3, "cell": 2, "between_sites_of": "Ru", "doubts": ["Some of these results are doubtful; see the notes after them."], "barrier_eV": {"r²SCAN": 0.33, "PBEsol": 0.13, "RPBE": 0.22}, "end_over_start_eV": {"r²SCAN": -0.32, "PBEsol": -0.63, "RPBE": -0.43}, "substitution_energy_eV": {"r²SCAN": -0.02, "PBEsol": 0.04, "RPBE": 0.04}, "binding_to_the_vacancy_eV": {"r²SCAN": 1.34, "PBEsol": 1.23, "RPBE": 1.25}, "activation_over_the_host's_own_atom_eV": {"r²SCAN": -1.71, "PBEsol": -1.66, "RPBE": -1.61}, "barrier_of_the_host's_own_atom_eV": {"r²SCAN": 0.7, "PBEsol": 0.56, "RPBE": 0.57}, "vacancy's_formation_energy_with_no_guest_eV": {"r²SCAN": 2.41, "PBEsol": 2.62, "RPBE": 2.3}, "log10_of_the_hop's_rate_per_s": {"100 °C": {"r²SCAN": 8.4, "PBEsol": 11.1, "RPBE": 9.9, "spread": 2.7}, "400 °C": {"r²SCAN": 10.7, "PBEsol": 12.1, "RPBE": 11.5, "spread": 1.4}}, "in_r²SCAN": {"with_no_vacancy": {"distance_from_the_site_Å": 0.2, "neighbours": {"Ru": {"count": 9, "shortest_Å": 2.55, "mean_Å": 2.77}, "Ta": {"count": 4, "shortest_Å": 2.86, "mean_Å": 3.18}}, "charge_e": 1.45, "volume_Å³": 12.1, "moment_μB": 0.0}, "at_the_start": {"neighbours": {"Ru": {"count": 11, "shortest_Å": 2.59, "mean_Å": 3.05}, "Ta": {"count": 6, "shortest_Å": 3.02, "mean_Å": 3.43}}, "charge_e": 1.63, "volume_Å³": 13.5, "moment_μB": 0.0, "atoms_near": "Ru -1.21 -1.10 2.01; Ru -0.19 -2.09 -1.70; Ru 0.71 2.37 1.18; Ru 1.58 -1.68 1.57; Ru -0.39 2.50 -1.27; Ta 2.05 1.74 -1.38; Ta -0.41 0.43 -3.01; Ru -2.09 2.28 0.58; Ru 1.84 -0.88 -2.54; Ru -2.40 -2.30 0.09; Ru 3.26 -0.55 -0.39; Ru -3.31 0.05 0.67; Ru 0.79 0.08 3.32; Ta 2.91 0.93 1.72; Ta -1.62 1.30 2.88; Ta -0.20 -3.50 0.59"}, "at_the_top": {"neighbours": {"Ru": {"count": 9, "shortest_Å": 2.58, "mean_Å": 2.89}, "Ta": {"count": 6, "shortest_Å": 2.9, "mean_Å": 3.38}}, "charge_e": 1.53, "volume_Å³": 13.3, "moment_μB": 0.0, "atoms_near": "Ru -0.28 -1.03 2.34; Ru 1.33 1.69 1.50; Ru 0.61 -2.14 -1.39; Ru 0.39 2.55 -0.90; Ru -1.40 2.26 0.92; Ru -2.64 -0.10 1.05; Ta 0.38 0.39 -2.85; Ru -1.67 -2.37 0.45; Ta -1.89 -1.80 -1.99; Ta 2.76 1.60 -0.90; Ru 2.33 -1.52 1.80; Ta -2.06 2.32 -1.66; Ru 2.65 -0.93 -2.17"}, "moving_most_across_the_top": "Ru, 2.6 Å from the guest", "at_the_end": {"neighbours": {"Ru": {"count": 9, "shortest_Å": 2.63, "mean_Å": 2.97}, "Ta": {"count": 6, "shortest_Å": 2.96, "mean_Å": 3.35}}, "charge_e": 1.47, "volume_Å³": 13.8, "moment_μB": 0.0}, "jump_Å": 1.27, "neighbours_left_behind": 5, "other_atoms_that_moved_over_1_Å": ["Ru 1.1"], "band": [[0.0, 0.0], [0.3, 0.1], [0.7, 0.29], [0.9, 0.41], [1.1, 0.28], [1.1, 0.04], [1.2, -0.16], [1.3, -0.22], [1.3, -0.34], [1.3, -0.26], [1.3, -0.22]], "band's_warnings": ["neb_end_point"], "moved_with_spin": false, "rise_in_the_cell's_pressure_from_start_to_top_GPa": -0.31, "estimated_change_at_a_relaxed_volume_eV": {"barrier": 0.0}}, "notes_on_the_results": {"doubts": ["At the start, a host atom lies over 1 Å from its place in the hop of the host's own atom."]}}, {"hop": 4, "cell": 3, "between_sites_of": "Ru", "no_barrier": "From both sites the guest relaxed to within 1 Å of one place, so it makes no hop between them.", "no_binding": "The guest's places with and without the vacancy are 2.0 Å apart, so the difference between two sites would count as binding.", "doubts": ["At the start, the guest lies over 1 Å from its place in the hop of the host's own atom."], "substitution_energy_eV": {"r²SCAN": 0.48, "PBEsol": 0.53, "RPBE": 0.53}, "barrier_of_the_host's_own_atom_eV": {"r²SCAN": 0.39, "PBEsol": 0.33, "RPBE": 0.33}, "vacancy's_formation_energy_with_no_guest_eV": {"r²SCAN": 1.48, "PBEsol": 1.52, "RPBE": 1.36}, "in_r²SCAN": {"with_no_vacancy": {"distance_from_the_site_Å": 0.2, "neighbours": {"Ru": {"count": 8, "shortest_Å": 2.51, "mean_Å": 2.88}, "Ta": {"count": 5, "shortest_Å": 2.68, "mean_Å": 2.91}}, "charge_e": 1.23, "volume_Å³": 12.6, "moment_μB": 0.0}, "at_the_start": {"neighbours": {"Ru": {"count": 7, "shortest_Å": 2.46, "mean_Å": 2.87}, "Ta": {"count": 7, "shortest_Å": 2.79, "mean_Å": 3.27}}, "charge_e": 1.38, "volume_Å³": 13.6, "moment_μB": 0.0, "atoms_near": "Ru -0.82 -0.59 -2.24; Ru 1.69 -1.81 -0.92; Ru 0.98 -1.73 1.76; Ru -0.04 2.65 0.54; Ta 1.96 1.20 1.59; Ta -2.01 1.15 1.92; Ta -1.99 2.11 -1.03; Ta -2.91 -0.73 -0.74; Ru -1.78 -1.74 1.83; Ru -0.38 -3.13 -0.49; Ru 3.28 0.63 -0.59; Ta 0.40 2.09 -2.71"}}}], "run_times": ["r²SCAN relaxations and elastic bands in our DFT code, for a hop into a vacancy, 3 runs (99 atoms): 30 to 74 s each on one H200.", "searches for lower electronic states, and single points in r²SCAN, PBEsol and RPBE, in our DFT code, 6 runs (99 to 100 atoms): 44 to 164 s each on one H200.", "a search for paths on the learned potential PET-MAD-S 1.6, 4 runs (99 atoms): 48 to 501 s each on 4 vCPUs (AMD EPYC, Intel Xeon).", "r²SCAN relaxations and elastic bands in our DFT code, for a hop into a vacancy, 5 runs (99 atoms): 28 to 50 s each on one H100.", "searches for lower electronic states, and single points in r²SCAN, PBEsol and RPBE, in our DFT code, 9 runs (99 to 100 atoms): 47 to 147 s each on one H100.", "r²SCAN relaxations in our DFT code, of a guest on the host's site, 4 runs (100 atoms): 254 to 458 s each on 8 vCPUs (AMD EPYC 9755).", "r²SCAN relaxation of an element's crystal in our DFT code, 2 runs (2 atoms): 12 to 15 s each on 8 vCPUs (AMD EPYC).", "PBEsol relaxation of an element's crystal in our DFT code, 2 runs (2 atoms): 9 to 10 s each on 8 vCPUs (AMD EPYC).", "RPBE relaxation of an element's crystal in our DFT code, 2 runs (2 atoms): 8 to 11 s each on 8 vCPUs (AMD EPYC)."]}